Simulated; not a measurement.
{"property": "capture of carriers at a defect's level", "host": "α-quartz SiO₂", "formula": "SiO2", "space_group": "P3_221", "defect": "S on a site of O", "symbol": "S_O", "level": "(+1/0)", "series": ["Capture at the levels of S_O in α-quartz SiO₂", "Capture at the (+1/0) level of S_O in α-quartz SiO₂, alone and with a neighbouring defect", "Capture at the (+1/0) level of defects on a site of O in α-quartz SiO₂", "Capture at the (+1/0) level of S on an anion's site, in several hosts"], "method": "Every value is calculated by DFT, and not measured, in our plane-wave PAW DFT code. Each is under its method's name: the screened hybrid HSE06; DD-r²SCAN, which is r²SCAN with a share of 1/ε∞ = 0.417 of unscreened exact exchange; the middle-range hybrid HISS; or plain r²SCAN, whose gap is too narrow. The cell has 144 sites, on r²SCAN's lattice, with one mean-value k-point and smooth cutoffs centred on 510 eV (HSE06 and HISS) and 540 eV (DD-r²SCAN and r²SCAN). Each charge's start came from a search of many sites, shapes and spins in r²SCAN and HSE06, on an earlier build. HSE06 relaxed those starts. To find two states that a downhill path joins, one charge's structure is then given the other charge and relaxed. Each method relaxed both states at those spins, and followed each along the line through the minima, with closed shells kept unpolarised. Lower electronic states were searched for at both minima's structures, and not at the other points. The points take a looser SCF tolerance than the default, which moved a test's energy by under 0.2 meV. Where the carrier leaves its orbital on the defect, the difference of the two curves is extended as a straight line. Levels have Kumagai and Oba's correction (Phys. Rev. B 89, 195205), and count from that method's own band edges. The ions beyond the cell are added, as a second vibration that a point charge displaces, to the relaxation energies, Huang–Rhys factors, light, barriers and cross-sections. Cross-sections follow Alkauskas, Yan and Van de Walle (Phys. Rev. B 90, 075202), on each method's anharmonic curves. All take HSE06's electron–phonon coupling with the bands within 26 meV of the edge, uncorrected for the cell's charge, and a point charge's Sommerfeld factor at HSE06's harmonic mean mass. That analysis is by our own code. There is no spin–orbit coupling, dispersion term, vibrational entropy or narrowing of the gap by vibrations.", "lab_check": {"result": "This kind missed most of the marks that were set before it was compared with measurements. Only its levels passed. The figures are HSE06's, mostly for Si, Ge and GaN, and no gate oxide or silicon nitride was checked.", "levels": "Passed in HSE06 and DD-r²SCAN, and missed in the other two. 55 of 57 were found, and missed by 0.13 eV on average (10% of the gap), and by up to 0.67. DD-r²SCAN's missed by 0.13, HISS's by 0.18 and r²SCAN's by 0.28. Differences within a host missed by 0.14 eV, which is 90% of their mean size, though those over 0.2 eV had the right sign in 93% of pairs. The only three in oxides (Ga₂O₃ and ZnO) were all about 0.4 eV too shallow (34 to 71% of their depth). HSE06's gaps of GaN and AlN are 8% too narrow, and the other hybrids' 5 to 16% too wide. Oxides' gaps may be further off.", "relaxation_energies": "Missed. 20 were too large by 0.17 eV on average (53% of the measured mean), as an offset and not a factor, and the other hybrids' were larger still. In GaN about 0.07 eV of that comes from how the measured ones are defined. Changes within a host were good to 28%, and those over 0.1 eV had the right sign in 96% of pairs. Ten phonon energies were 37% too low, largely as they leave out the ions beyond the cell.", "light": "Missed. All 16 energies were too low, by 0.45 eV on average (17%; DD-r²SCAN's missed by 12% and HISS's by 11%) and by up to 1.3 in ZnO, though changes over 0.2 eV within a host all had the right sign. Ten widths in GaN were within 11% on average, but their order was unreliable.", "cross_sections": "Missed badly. 30 of 44 got a value. The 16 that release under three times their relaxation energy were off by a median factor of 10, and by up to 10⁵. The other 14 were off by a median factor of about 6,000, and by up to 10¹⁰ or more, nearly all too low, as were all 7 at attractive centres.", "barriers": "Missed. The cross-sections' own had a value for only 11, which missed by 0.02 eV on average, or as much as their size. Of the 16 classical barriers on the curves, 8 were under 0.1 eV, and the rest were 0.12 to 2.3 eV. So a high barrier or a small cross-section here doesn't show that the real capture is slow."}, "known_error": "A random sample, of 69 levels of 25 defects, was repeated in HSE06 in a cell about twice as large, at one k-point. In gaps over 2 eV the levels moved by 0.3% of the gap on average, the relaxation energies by 1.5% of their mean and the barriers by 5% of theirs. In narrower gaps those were 1.3%, 7% and 27%, the last mostly in a few cases. Cross-sections typically moved under twofold, but at worst by over 10⁵ (in Ge). By the later, fuller set of those repeats, about one in nine distances between the minima, and one in seven Huang–Rhys factors, moved by 10% or more. Searching 26 crossings in all coordinates changed their barriers by about 20% of their mean, and lowered 5 by over 0.1 eV. In a small cell, VASP's HSE06 repeated 172 sums of the two relaxation energies to 0.3% of their mean in the wider gaps, and to 0.5% in the narrower. In one more it ended in another electronic state, and was 55% higher. A barrier that rests on an extended curve is rough. Searching 61 defects again, with three times the random moves, found a lower state at 7 of their 183 stable charges (4%).", "definitions": "Q is the mass-weighted distance along the straight line from the higher charge's minimum (x = 0) to the lower's (x = 1). A charge's relaxation energy is its energy at the other's structure above its own minimum. Its phonon energy is from the cell's curvature along Q about that minimum, and its Huang–Rhys factor counts the phonons in its relaxation. A barrier on the curves is the least classical energy at which the two states meet, with the carrier at its band's edge. Tunnelling or a crossing off the line can make a real activation energy far lower, and a repulsive centre's field adds to it. Marcus's is (released − λ)²/4λ, for the mean relaxation energy λ, where the two are within twofold. A capture is inverted if it releases more than the final charge's relaxation energy. Light's energies are vertical ones, between the level and that band's edge. They're given where they lie in the gap and both charges keep the carrier on the defect, and don't show that it glows. A width is at half height, for a Gaussian. It takes one vibration along the line for all those in the cell, and so is narrower than they would give wherever soft and stiff ones both take part. A cross-section is for direct capture by many phonons alone, into one final structure, and is the coefficient over √(3kT/m), with the density-of-states mass. It leaves out capture through excited or hydrogen-like states, other vibrations, Auger capture and light, so a real one can be far larger. The carrier is taken to be in its band, though many oxides trap holes by themselves. A host's atom between the sites, with an empty site beside it, has sometimes just swung aside by about 1 Å, with its bonds whole. A small v is a vacancy.", "notes_with_values_in_HSE06_unless_they_name_another_method": ["Some of these results are doubtful; see the notes after them."], "band_gap_eV": {"HSE06": 7.82, "DD-r²SCAN": 10.58, "HISS": 8.97, "r²SCAN": 6.61}, "level_above_valence_band_eV": {"HSE06": 1.57, "DD-r²SCAN": 3.22, "HISS": 2.22, "r²SCAN": 0.79}, "distance_between_the_minima_u½Å": {"HSE06": 1.78, "DD-r²SCAN": 1.77, "HISS": 1.79, "r²SCAN": 1.74}, "longest_move_of_an_atom_Å": {"HSE06": 0.12, "DD-r²SCAN": 0.12, "HISS": 0.11, "r²SCAN": 0.11}, "part_of_each_relaxation_energy_from_ions_beyond_the_cell_eV": 0.33, "states": [{"charge": 1, "net_spin_μB": 1, "structure_in_HSE06": "One S lies 0.62 Å from a 2-fold site of O, with 2 Si at 2.17 to 2.19 Å.", "relaxation_energy_eV": {"HSE06": 1.03, "DD-r²SCAN": 1.14, "HISS": 1.12, "r²SCAN": 0.88}, "phonon_energy_meV": {"HSE06": 42, "DD-r²SCAN": 45, "HISS": 44, "r²SCAN": 40}, "Huang_Rhys_factor": {"HSE06": 19.0, "DD-r²SCAN": 21.0, "HISS": 21.0, "r²SCAN": 16.0}}, {"charge": 0, "net_spin_μB": 0, "structure_in_HSE06": "One S lies 0.62 Å from a 2-fold site of O, with 2 Si at 2.07 to 2.08 Å.", "relaxation_energy_eV": {"HSE06": 1.1, "DD-r²SCAN": 1.19, "HISS": 1.17, "r²SCAN": 1.02}, "phonon_energy_meV": {"HSE06": 47, "DD-r²SCAN": 50, "HISS": 49, "r²SCAN": 45}, "Huang_Rhys_factor": {"HSE06": 19.0, "DD-r²SCAN": 20.0, "HISS": 20.0, "r²SCAN": 18.0}}], "electron_capture": {"reaction": "S_O(+1) + e⁻ → S_O(0)", "centre": "attractive", "energy_released_eV": {"HSE06": 6.26, "DD-r²SCAN": 7.36, "HISS": 6.75, "r²SCAN": 5.82}, "barrier_on_the_curves_eV": {"HSE06": "over 2.5", "DD-r²SCAN": "over 2.5", "HISS": "over 2.5", "r²SCAN": "over 2.5"}, "Marcus's_barrier_eV": {"HSE06": "over 2.5", "DD-r²SCAN": "over 2.5", "HISS": "over 2.5", "r²SCAN": "over 2.5"}, "emitted_light_eV": {"HSE06": 5.15, "DD-r²SCAN": 6.17, "HISS": 5.58, "r²SCAN": 4.79}, "its_width_at_0_K_eV": {"HSE06": 0.65, "DD-r²SCAN": 0.67, "HISS": 0.67, "r²SCAN": 0.63}, "absorbed_light_that_frees_the_carrier_eV": {"HSE06": 7.29, "DD-r²SCAN": 8.5, "HISS": 7.88}, "doubts_on_the_cross_section": "In HSE06 the capture releases over three times its relaxation energy, where one vibration gives far too little, and other routes usually take over. An attractive centre often captures much faster through its hydrogen-like states.", "direct_multiphonon_cross_section_at_300_K_cm²": {"HSE06": "under 1e-24", "DD-r²SCAN": "under 1e-24", "HISS": "under 1e-24", "r²SCAN": "under 1e-24"}, "in_HSE06": {"coupling_eV_per_u½Å": 0.0043, "coupling_taken_at": "S_O(0)", "Sommerfeld_factor_at_300_K": 25.0}}, "hole_capture": {"reaction": "S_O(0) + h⁺ → S_O(+1)", "centre": "neutral", "energy_released_eV": {"HSE06": 1.57, "DD-r²SCAN": 3.22, "HISS": 2.22, "r²SCAN": 0.79}, "barrier_on_the_curves_eV": {"HSE06": 0.08, "r²SCAN": 0.0}, "Marcus's_barrier_eV": {"HSE06": 0.06, "DD-r²SCAN": 0.91, "HISS": 0.25, "r²SCAN": 0.01}, "emitted_light_eV": {"HSE06": 0.53, "DD-r²SCAN": 2.08, "HISS": 1.1}, "its_width_at_0_K_eV": {"DD-r²SCAN": 0.66, "HISS": 0.65}, "absorbed_light_that_frees_the_carrier_eV": {"HSE06": 2.67, "DD-r²SCAN": 4.41, "HISS": 3.4, "r²SCAN": 1.81}, "direct_multiphonon_cross_section_at_300_K_cm²": {"HSE06": 8.4e-17, "DD-r²SCAN": 7.2e-23, "HISS": 2.2e-18, "r²SCAN": 3.7e-16}, "its_range_among_the_hybrids_in_decades": 6.1, "in_HSE06": {"coupling_eV_per_u½Å": 0.0052, "coupling_taken_at": "S_O(+1)", "Sommerfeld_factor_at_300_K": 1.0, "coefficient_at_300_K_cm³_per_s": 4.8e-10, "cross_section_cm²": {"150 K": 1e-16, "450 K": 8.4e-17}, "its_activation_energy_near_300_K_eV": 0.0}}, "agreement_between_methods": {"the_level_lies": {"in the gap's lower half": "HSE06, DD-r²SCAN, HISS and r²SCAN"}, "the_lower_barrier_on_the_curves_is": {"the hole's": "HSE06, DD-r²SCAN, HISS and r²SCAN"}, "the_electron's_capture_is": {"inverted": "HSE06, DD-r²SCAN, HISS and r²SCAN"}, "the_hole's_capture_is": {"inverted": "HSE06, DD-r²SCAN and HISS", "not inverted": "r²SCAN"}, "range_of_λ_among_the_hybrids_as_percent_of_its_mean": 9}, "atoms_in_HSE06": {"orbital_that_takes_the_carrier": "By Löwdin's projections at x = 0.5 and one k-point, which can make like atoms differ, it has 79% on S1 (mostly p), and 0% on the half of the atoms that is furthest from the defect.", "bonds_and_near_distances_that_change_most_Å_from_+1_to_0": ["Si2–S1 2.186 → 2.082", "Si1–S1 2.175 → 2.070", "Si2–O2 1.588 → 1.614", "Si1–O4 1.580 → 1.606", "O1–Si2 1.592 → 1.615", "Si2–O5 1.582 → 1.605"], "columns": "atom | place at x = 0, in Å from the defect's middle | move to x = 1, in Å | moments at x = 0 and 1, in μB | Bader charges likewise", "nearest_atoms": ["S1 | 0.00 0.00 0.00 | 0.01 0.01 0.00 | 0.77 0.00 | -0.75 -1.44", "Si1 | -1.89 0.89 0.60 | 0.10 -0.01 -0.04 | 0.03 0.00 | 3.26 3.25", "Si2 | 1.09 1.18 -1.48 | -0.05 -0.04 0.07 | 0.03 0.00 | 3.26 3.24", "O1 | 1.11 0.10 -2.65 | 0.05 0.08 -0.05 | 0.03 0.00 | -1.66 -1.68", "O2 | 2.44 1.41 -0.67 | 0.05 -0.01 -0.07 | 0.02 0.00 | -1.66 -1.67", "O3 | -0.17 -2.88 -0.55 | 0.01 -0.11 -0.03 | 0.02 0.00 | -1.67 -1.68", "O4 | -1.52 1.97 1.68 | -0.10 0.04 0.00 | 0.03 0.00 | -1.66 -1.68", "O5 | 0.34 2.51 -1.90 | 0.01 0.00 0.03 | 0.00 0.00 | -1.67 -1.67"]}, "curves_in_HSE06": {"columns": "x | Q in u½Å | the cell's energy in eV above its own minimum, of S_O(+1) | of S_O(0). Brackets mark a point that the curve leaves out, as one charge's electrons are changing their state there or before it, and a dash one that wasn't obtained.", "points": ["-2.02 | -3.60 | 2.599 | 6.260", "-1.47 | -2.63 | 1.396 | 4.312", "-0.96 | -1.70 | 0.594 | 2.772", "-0.45 | -0.81 | 0.136 | 1.579", "0.00 | 0.00 | 0.000 | 0.770", "0.25 | 0.45 | 0.043 | 0.441", "0.50 | 0.89 | 0.172 | 0.199", "0.75 | 1.34 | 0.390 | 0.051", "1.00 | 1.78 | 0.698 | 0.000", "1.42 | 2.52 | 1.406 | 0.148", "1.84 | 3.27 | (2.286) | 0.611", "2.25 | 4.01 | – | 1.411", "2.68 | 4.77 | – | 2.611"]}, "host_crystal": {"primitive_cell_Å": ["4.9192 0.0000 0.0000", "-2.4596 4.2602 0.0000", "0.0000 0.0000 5.4160"], "supercell_matrix": [[-2, 1, 0], [-2, -3, 0], [2, 1, 2]], "nearest_image_Å": 13, "means_over_directions_in_r²SCAN": {"optical_permittivity": 2.4, "static_permittivity": 4.5, "mean_longitudinal_optical_phonon_meV": 124}, "masses_of_one_band_and_valley_in_HSE06": {"electron": {"density_of_states": 0.49, "harmonic_mean": 0.49}, "hole": {"density_of_states": 4.2, "harmonic_mean": 3.0}}}, "notes_on_the_results": {"notes_with_values_in_HSE06_unless_they_name_another_method": ["A level that involves a strongly relaxed state can depend on the cell. "]}, "run_times": ["HSE06 relaxation and search for lower electronic states in our DFT code, 3 runs (144 atoms): 17 to 24 s each on one H200.", "HSE06 in our DFT code: both charges' relaxations, the points of both curves, and the searches for lower electronic states (144 atoms): 114 s on one H200.", "HSE06 relaxation of the perfect supercell, and band edges in the primitive cell, in our DFT code (144 atoms): 15 s on one H200.", "HSE06 electron–phonon couplings with the band edges in our DFT code (144 atoms): 108 s on one H200.", "DD-r²SCAN in our DFT code: both charges' relaxations, the points of both curves, and the searches for lower electronic states (144 atoms): 213 s on one H200.", "DD-r²SCAN relaxation of the perfect supercell, and band edges in the primitive cell, in our DFT code (144 atoms): 14 s on one H200.", "HISS in our DFT code: both charges' relaxations, the points of both curves, and the searches for lower electronic states (144 atoms): 202 s on one H200.", "HISS relaxation of the perfect supercell, and band edges in the primitive cell, in our DFT code (144 atoms): 24 s on one H200.", "r²SCAN in our DFT code: both charges' relaxations, the points of both curves, and the searches for lower electronic states (144 atoms): 319 s on 32 vCPUs (AMD EPYC).", "r²SCAN relaxation of the perfect supercell, and band edges in the primitive cell, in our DFT code (144 atoms): 10 s on 32 vCPUs (AMD EPYC)."]}